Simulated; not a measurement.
{"formula": "Mg3Ir2Si3", "space_group": "Pnma", "property": "plasma frequency and Fermi velocity", "method": {"name": "r²SCAN", "program": "The DFT code and BoltzTraP2 26.3.1", "known_error": "In our tests on 28 metals, its plasma frequencies missed the measured ones by 13% in the median and were mostly too high, most of all in the magnets Fe and FeSn, at 1.7 and 2.6 times the measured."}, "notes": ["BoltzTraP2 interpolated the bands from 3367 irreducible k-points. The sums over the Fermi surface are at 300 K, without spin–orbit coupling. The plasma frequency is Drude's, unscreened. All electrons are taken to have one mean free path λ, which isn't calculated. Correlations that make electrons heavier are left out."], "structure": {"cell": {"a": 7.121, "b": 14.691, "c": 5.2}, "sites": [["Mg", "4c", 0.1747, 0.25, 0.1153], ["Mg", "8d", 0.0132, 0.1254, 0.5998], ["Ir", "8d", 0.131, 0.6065, 0.8974], ["Si", "4c", 0.3256, 0.25, 0.6139], ["Si", "8d", 0.162, 0.0331, 0.1183]], "relaxed_in": "r²SCAN", "starting_structure": "a calculated one from the Alexandria database"}, "values": {"plasma_frequency_eV": 2.45, "rms_fermi_velocity_1e5_m_per_s": 3.76, "resistivity_times_mean_free_path_1e-16_ohm_m2": 33.8, "lowest_plasma_frequency_eV": 1.67, "highest_plasma_frequency_eV": 2.93, "resistivity_times_mean_free_path_along_best_axis_1e-16_ohm_m2": 26.3, "resistivity_times_mean_free_path_along_worst_axis_1e-16_ohm_m2": 60.5}, "ground_state": {"method": "r²SCAN", "program": "dft", "energy_above_hull_meV_per_atom": 67, "magnetic_order": "none"}, "notes_on_the_results": {"notes": ["The plasma frequency is 2.93 eV along a, 2.59 along b and 1.67 along c, with a root mean square of 2.45. On their own k-mesh, these sums have 0.28 states per eV and atom at the Fermi level.", "The resistivity times λ is 26.3 × 10⁻¹⁶ Ω m² along a, 29.3 along b and 60.5 along c, with a harmonic mean of 33.8."]}, "run_times": {"this_property": ["r²SCAN single point with band energies, 16 runs (32 atoms, 80 k-points): from 39 s (bands at 80 k-points) to 4.1 min (bands at 673 k-points) on 16 vCPUs, summing to 31 min.", "BoltzTraP2, band interpolation and Boltzmann transport, 5 runs (32 atoms, 9 bands): from 3 s (80 irreducible k-points) to 9 s (1,235 irreducible k-points) on 4 vCPUs (Intel Xeon), summing to 23 s.", "BoltzTraP2, band interpolation and Boltzmann transport (32 atoms, 9 bands, 3,367 irreducible k-points): 89 s on 32 vCPUs (AMD EPYC).", "Together these used 9.2 vCPU-hours."]}}